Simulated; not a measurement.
{"formula": "ScNb2Mn3", "space_group": "P4/mmm", "property": "magnetic ground state among collinear orders", "method": {"name": "r²SCAN", "program": "dft", "known_error": "On metals of V to Ni other than oxides and halides in our tests, it told rightly whether a magnet has a net moment or is an antiferromagnet in 82 of 96, made strong magnets' net moments 14% too large on average, and gave moments to 13 of 22 that have no magnetic order. Its competing phases and elements may have used any of our builds. Put on one zero, their energies agreed within 0.13 meV per atom in nine of ten, but about one magnetic run in fifty ended in another state."}, "notes": ["The moments are spins alone, and a site's is that within a sphere whose radius is about 0.4 of its atom's shortest bond.", "A label such as Mn1 counts that element's sites, in the structure's order.", "Moments that are too large can reverse the polarisation's sign, as they do in iron.", "In our tests r²SCAN made most magnetic metals' net moments too large, a few by over half. A weak moment can be several times too large, and even a large one may not be real.", "r²SCAN's large moments on Mn made several metals' volumes over 5% too large in our tests."], "caution": "Some of these results are doubtful; see the notes after them.", "structure": {"cell": {"a": 3.276, "c": 9.63}, "sites": [["Sc", "1a", 0, 0, 0], ["Nb", "2g", 0, 0, 0.3359], ["Mn", "1d", 0.5, 0.5, 0.5], ["Mn", "2h", 0.5, 0.5, 0.2047]], "relaxed_in": "r²SCAN", "starting_structure": "a calculated one from the Alexandria database"}, "values": {"magnetic_order": "ferrimagnetic", "kind_of_order_is_decided_in_this_method": true, "net_moment_μB_per_formula_unit": 6.48, "magnetisation_T": 0.73, "site_moments_μB": {"Sc": -0.23, "Nb": -1.0, "Mn1": 3.15, "Mn2": 3.29}, "spin_polarisation_at_fermi_level_percent": -22, "list_of_orders": [{"order": "parallel spins on Mn1 and Mn2 with Nb opposed", "energy_meV_per_magnetic_atom": 0}, {"order": "spins opposed in none of the Mn1–Mn2 pairs at 2.84 Å, none of the Mn1–Mn1 pairs at 3.28 Å and all of the Mn2–Mn2 pairs at 3.94 Å", "energy_meV_per_magnetic_atom": 63}, {"order": "spins opposed in half of the Mn1–Mn2 pairs at 2.84 Å, none of the Mn1–Mn1 pairs at 3.28 Å and none of the Mn2–Mn2 pairs at 3.94 Å", "energy_meV_per_magnetic_atom": 121}, {"order": "spins opposed in all of the Mn1–Mn2 pairs at 2.84 Å, none of the Mn1–Mn1 pairs at 3.28 Å and none of the Mn2–Mn2 pairs at 3.94 Å", "energy_meV_per_magnetic_atom": 228}]}, "ground_state": {"method": "r²SCAN", "program": "dft", "energy_above_hull_meV_per_atom": 124}, "notes_on_the_results": {"notes": ["By their coarse meshes of k-points, the list's energies can be several meV off.", "The polarisation is averaged over about 0.1 eV, and is negative since it favours the minority spin.", "This is the lowest state found from 26 collinear starts. The list's distances and energies, per Mn, are from rougher runs with fewer k-points, on one structure close to the final one. With the two compared states relaxed and with the full k-points, the best other state whose large spins aren't parallel lies 39 meV per Mn higher. The list leaves out further states, from +309 up.", "The best other state has relaxed into a structure that differs from the ground state's by a strain of up to 4.3% and shifts of up to 0.06 Å. A start with parallel spins that is relaxed from there reaches no clearly lower form."]}}